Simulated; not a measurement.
{"formula": "LaCuAs", "space_group": "P6_3/mmc", "property": "orbital make-up of the electronic states", "method": {"name": "r²SCAN, with Löwdin's projections of the states", "program": "our DFT code", "known_error": "In our tests on 61 crystals, our DFT code and VASP agreed within 0.05 eV on a centre and 1 point on a share nine times in ten, but another choice of orbitals often changes a share by 10 to 60% of itself, and typically moves a centre by 0.1 eV, or by 0.3 for an early metal's d and 0.7 for a metal's p."}, "notes": ["Our DFT code projects the states on free atoms' orbitals, made orthogonal by Löwdin's method, and our own script averages over energy, so counts and shares are approximate.", "A shell's centre is the mean energy of the middle 80% of its filled states, over all its element's atoms, and its marks are the means around their 10% and 90% points. Its count includes its share of the bonds, so a formally empty shell has one too.", "Energies are from the Fermi level, and states are counted down to −12 eV, or −17 for La 5d, As 4s and As 4p. A shell may have gaps between its marks, so its centre is a mean and needn't be a level. Weight in a distant band can pull a mark far out, and the centre too.", "Densities of states are of both spins, and are converged to about 5%, except beside narrow peaks and in dips. Those at the Fermi level are averaged over about 0.1 eV, so beside a steep edge they take in its tail.", "The rest of the states lies in shells that aren't named, such as most elements' outer s, or in no orbital, as between the atoms. Most metals' empty p shells aren't projected on, so their neighbours' counts and shares take in part of that weight.", "The d shell of La is wide enough to take in part of the neighbours' states, so its weight in the filled states and at the Fermi level can be too high.", "The f shell of La is empty in the free atom, so its count is mixed in from other states, and its weight in the filled states and at the Fermi level depends much on the projection."], "structure": {"cell": {"a": 4.15, "c": 8.643}, "sites": [["La", "2a", 0, 0, 0], ["Cu", "2c", "1/3", "2/3", 0.25], ["As", "2d", "1/3", "2/3", 0.75]], "relaxed_in": "r²SCAN", "starting_structure": "a calculated one from the Alexandria database"}, "values": {"filled_shells": {"La 5d": {"electrons_per_atom": 2.3, "centre_eV": -2.34, "lower_mark_eV": null, "upper_mark_eV": -0.1}, "La 4f": {"electrons_per_atom": 0.2, "centre_eV": -2.33, "lower_mark_eV": -5.6, "upper_mark_eV": -0.2}, "Cu 3d": {"electrons_per_atom": 9.7, "centre_eV": -3.56, "lower_mark_eV": -4.5, "upper_mark_eV": -2.4}, "As 4s": {"electrons_per_atom": 1.5, "centre_eV": -11.5, "lower_mark_eV": -11.8, "upper_mark_eV": -8.9}, "As 4p": {"electrons_per_atom": 3.9, "centre_eV": -3.45, "lower_mark_eV": -5.5, "upper_mark_eV": -1.6}}, "states_at_the_fermi_level_per_eV_per_atom": 0.77, "mean_states_per_eV_per_atom_in_ranges_from_the_fermi_level": {"−1.5 to 0 eV": 0.33, "−0.3 to 0 eV": 0.77, "0 to 0.3 eV": 0.59, "0 to 1.5 eV": 0.47}, "shares_at_the_fermi_level_percent": {"La 5d": 75, "Cu 3d": 6, "As 4p": 4, "La 4f": 4, "the rest": 11}, "states_at_the_fermi_level_per_eV_per_atom_of_its_element": {"La 5d": 1.72, "La 4f": 0.097, "Cu 3d": 0.13, "As 4s": 0.003, "As 4p": 0.098}}, "ground_state": {"method": "r²SCAN", "program": "our DFT code", "energy_above_hull_meV_per_atom": 162, "magnetic_order": "none"}, "notes_on_the_results": {"notes": ["Part of La 5d lies far down, among the s bands, which pull its lower mark down to −7.7 eV, so that isn't given as a value.", "Within 1.5 eV of the Fermi level the density of states, per eV and atom and averaged over about 0.1 eV, is highest (1.19) at +1.45 eV. Within 1.5 eV of the Fermi level it is lowest (0.13) at +0.80 eV."]}, "run_times": {"this_property": ["Our DFT code, r²SCAN single point with density of states (6 atoms, 400 k-points, 2,592-point k-mesh for the density of states): 36 s on 4 vCPUs (Intel Xeon)."]}}